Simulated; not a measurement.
{"formula": "NiB4O7", "space_group": "Cmcm", "property": "electric field gradients and quadrupole couplings", "method": {"name": "r²SCAN+U (U = 2.4 eV on Ni)", "program": "our DFT code", "known_error": "In our tests on 74 crystals, none a known magnet or with a U, 83 quadrupole couplings lay typically 10% from the measured ones, but small ones can be far off, and in four salts with nearly degenerate d orbitals Fe's Mössbauer splittings were mostly 1.6 to 3 times too large."}, "notes": ["The gradients are for atoms at rest. Vzz is the tensor's principal value of largest size. A coupling is the size of eQVzz/h, for the isotope's tabulated quadrupole moment Q (Stone, IAEA, INDC(NDS)-0833, 2021). A site's number counts its element's sites in the structure's order.", "The gradient at Ni is less sure than the known error says. In our repeats of gradients over 0.3 × 10²¹ V/m² that passed our other checks, our DFT code's and VASP's sizes differed by over a quarter at 17 of 48 sites of Ni and 12 of 44 of Ir, against 4% of all others.", "The gradients are those of the magnetic state, whose order, uneven filling of the orbitals or slight distortion can give a site a gradient or an asymmetry that the structure's symmetry forbids. Where it makes a site's atoms differ, the largest is given. An NQR line leaves out the hyperfine field of that order, which would split it.", "The remaining notes are on the crystal's structure and ground state.", "In our tests on oxides of divalent Mn or Ni, the gap in r²SCAN with a U was mostly too narrow, by up to 1.8 eV.", "r²SCAN+U can choose the wrong magnetic order, or give one to a crystal that really has none."], "caution": "The crystal's structure or ground state is in some doubt; see the notes after the results.", "values": {"sites": {"Ni": {"Vzz_1e21_V_per_m2": 9.41, "asymmetry": 0.32, "isotope": "61Ni", "quadrupole_coupling_size_MHz": 36.9, "highest_NQR_line_MHz": 18.7}, "B1": {"Vzz_1e21_V_per_m2": -0.81, "asymmetry": 0.31, "Vzz_axis": "at 35° to its shortest bond (to O)", "isotope": "11B", "quadrupole_coupling_size_MHz": 0.795, "highest_NQR_line_MHz": 0.404}, "B2": {"Vzz_1e21_V_per_m2": 0.61, "asymmetry": 0.27, "Vzz_axis": "towards a neighbouring O", "isotope": "11B", "quadrupole_coupling_size_MHz": 0.603, "highest_NQR_line_MHz": 0.305}, "O1": {"Vzz_1e21_V_per_m2": -11.4, "asymmetry": 0.6, "isotope": "17O", "quadrupole_coupling_size_MHz": 7.04, "highest_NQR_line_MHz": 1.99}, "O2": {"Vzz_1e21_V_per_m2": -13.8, "asymmetry": 0.14, "isotope": "17O", "quadrupole_coupling_size_MHz": 8.52, "highest_NQR_line_MHz": 2.55}, "O3": {"Vzz_1e21_V_per_m2": -10.6, "asymmetry": 0.74, "isotope": "17O", "quadrupole_coupling_size_MHz": 6.56, "highest_NQR_line_MHz": 1.81}}}, "structure": {"cell": {"a": 10.855, "b": 6.361, "c": 5.181}, "sites": [["Ni", "4c", 0, 0.243, 0.25], ["B", "8e", 0.2017, 0, 0], ["B", "8g", 0.1159, 0.6846, 0.25], ["O", "4c", 0, 0.5675, 0.25], ["O", "8g", 0.2221, 0.5227, 0.25], ["O", "16h", 0.1266, 0.1859, 0.5229]], "relaxed_in": "r²SCAN+U (U = 2.4 eV on Ni)", "starting_structure": "a calculated one from the Materials Project"}, "ground_state": {"method": "r²SCAN+U", "program": "our DFT code", "energy_above_hull_meV_per_atom": 5, "magnetic_order": "antiferromagnetic"}, "notes_on_the_results": {"notes": ["By Löwdin's projections, B1's p orbital along the axis of Vzz holds 0.60 electrons, and the two across it 0.57 each on average; B2's p orbital along the axis of Vzz holds 0.57 electrons, and the two across it 0.59 each on average. These counts move charge from anions to cations, so they compare only between sites with like neighbours, and to about 0.03 electron. So small an imbalance says little about the gradient.", "The remaining notes are on the crystal's structure and ground state.", "The crystal lies 5 meV per atom above another structure of this formula, one from OQMD in space group P6_522."]}, "run_times": {"this_property": ["Our DFT code, r²SCAN+U single point with electric field gradients (48 atoms, 144 k-points, spin-polarised): 42 s on 16 vCPUs (AMD EPYC).", "Our DFT code, r²SCAN+U single point (48 atoms, 144 k-points, spin-polarised): 66 s on 16 vCPUs (AMD EPYC).", "Together these used 29 vCPU-minutes."]}}